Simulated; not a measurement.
{"material": "amorphous SiO₂/largely crystalline HfO₂ with an oxide layer of 75% V and 25% Sc", "family": "dipole layers between amorphous silica and largely crystalline hafnia", "design": {"dopant": "V", "codopant": "Sc", "share": 25}, "added_cations_1e14_per_cm2": {"Sc": 1.81, "V": 5.44}, "method": "Learned potentials made this structure. NEP89 quenched the two films, and PET-MAD relaxed them, and then, with every mass set to 25 u, melted the middle of the stack at 5000 K, held it at 3200 K for 4.5 ps, cooled it to 1400 K in 9 ps and then to 100 K, and relaxed it. r²SCAN at 500 eV (PAW, Γ point, dipole correction) then relaxed it for up to 12 steps, towards 0.12 eV/Å. Atoms tagged 0 stayed where the potentials put them, and those tagged 2 moved as one body. The undoped stacks' and crystalline oxides' values were calculated beforehand in the DFT code, with the same PAW files. A threshold shift is the vacuum step of a blank, which is the same stack with a layer of HfO₂, less this stack's.", "check_against_measurements": "This method missed its check: for six elements, differences between mean shifts were 0.32 V off, where 0.25 was allowed and predicting no change gives 0.44. That supports a large change's direction, and not its size. The other quantities are unchecked. Measured with Sc alone, in other stacks: −0.05 V for a whole film of its oxide, with fixed charge taken out (Adachi et al., ECS Transactions 11(4), 157, 2007). No measured shift was compared for V.", "limits": "There is no silicon channel, gate metal or fixed charge, and the layer was put at the interface by hand. The potentials have no explicit long-range electrostatics. PET-MAD's energies favour large dipoles more than r²SCAN's do, so it probably exaggerates differences between layers. The slab's free faces can set its gap. The melt's height is fixed by an assumed volume for each oxide, which the added thickness mostly repeats.", "note": "This is one small glass. Its step scatters from glass to glass by 0.6 to 1.2 V, depending on the layer, so only the mean of many is a prediction. A state's shares are as the DFT code divides it among the atoms, and another division would give other shares.", "zero_of_the_shifts": "The blank only adds HfO₂ to HfO₂, which should shift nothing, yet its vacuum step lies 0.26 ± 0.05 V from that of the stack with no layer, for an unknown cause. So the zero of these shifts is unsure by about that much, and those from the blank were mostly more negative than the measured ones. This layer's mean shift is negative from the blank and positive from the stack with no layer, so the calculation doesn't show which way it moves a threshold.", "threshold_shift_of_all_cells_V": {"mean": -0.127, "standard_error": 0.072, "cells": 121, "mean_from_the_stack_with_no_layer": 0.141}, "r2SCAN": {"vacuum_step_hafnia_less_silica_eV": -1.524, "slab_gap_eV": 2.146, "highest_filled_state_shares": {"Si": 0.0, "O": 0.95, "Hf": 0.05, "V": 0.0, "Sc": 0.0}, "lowest_empty_state_shares": {"Si": 0.01, "O": 0.22, "Hf": 0.01, "V": 0.74, "Sc": 0.03}, "threshold_shift_V": 0.152, "largest_force_left_eV_per_angstrom": 0.118, "dopants": {"Sc": {"effective_coordination_number": 5.57, "oxygen_bond_angstrom": 2.085, "share_of_its_oxygens_on_Si": 0.18, "share_of_its_oxygens_on_Hf": 0.36}, "V": {"effective_coordination_number": 3.73, "oxygen_bond_angstrom": 1.719, "share_of_its_oxygens_on_Si": 0.21, "share_of_its_oxygens_on_Hf": 0.5}}, "Si_O_Si_bridges": 45, "oxygens_on_one_Si": 7, "O_O_bonds": 0}, "structure_from_the_learned_potentials": {"cell_angstrom": [10.5, 10.5, 30.0], "elements": "Si Si Si O Si O Si O O O O Si Si Si Si O O Si O Si Si O O Si O Si O O Si O O Si O Si O Si Si O Si Si Si O O O O O O O O Si O O O O Si O O O O O O O O O O O O O O O O O O Hf Hf O O O O O O O O O Hf O O O O O O O O Hf O O O Hf O Hf O O Hf O Hf Hf Hf O O O Hf O O Hf Hf O O Hf O O Hf Hf O O O Hf Hf O O Hf Hf O Hf O O O O Hf Hf O O Hf O O V O O O O Sc O O V O O O O Sc O O O O O O V O V V V O", "tags": "10111100011101110101110110100110100001000111000001010100100100000101011121111211211122212221211122121122112222222211222211212111121121211212122111111111111111111111111111", "positions_angstrom": [[3.422, 5.947, 11.375], [4.583, 10.281, 6.334], [5.833, 7.644, 11.305], [0.39, 1.479, 11.306], [9.987, 9.178, 12.152], [8.461, 3.974, 10.233], [7.96, 3.932, 8.72], [3.571, 0.845, 5.576], [2.392, 4.998, 7.838], [0.911, 3.95, 11.747], [5.869, 6.859, 9.904], [8.481, 6.439, 12.17], [2.43, 1.911, 6.093], [1.589, 2.5, 11.664], [4.558, 2.981, 10.738], [3.178, 0.237, 9.894], [4.439, 0.126, 7.937], [0.881, 5.18, 12.777], [9.932, 1.533, 7.592], [7.601, 3.7, 11.577], [9.28, 1.317, 11.46], [4.51, 6.987, 12.189], [4.771, 2.489, 9.115], [10.253, 8.302, 14.432], [6.148, 3.298, 11.1], [3.667, 1.329, 8.739], [3.156, 6.538, 9.91], [2.744, 3.464, 5.665], [8.448, 7.494, 6.891], [9.258, 7.965, 13.053], [2.028, 2.085, 13.208], [3.612, 7.319, 6.621], [2.114, 6.155, 12.313], [7.721, 10.218, 6.152], [0.664, 5.128, 5.972], [2.115, 6.365, 8.67], [6.062, 6.389, 8.36], [8.458, 2.462, 12.238], [2.249, 4.91, 6.213], [8.604, 1.15, 8.446], [9.87, 1.815, 5.989], [4.078, 4.513, 11.253], [10.393, 8.686, 10.666], [8.821, 6.691, 10.57], [9.361, 3.34, 5.651], [0.924, 1.578, 5.524], [7.606, 2.42, 8.261], [9.434, 7.773, 8.169], [8.337, 8.736, 5.85], [9.936, 7.412, 9.669], [4.711, 6.505, 7.499], [2.804, 2.569, 10.625], [7.852, 10.403, 7.765], [9.019, 10.436, 12.252], [9.651, 4.77, 6.395], [9.295, 4.494, 7.967], [0.688, 6.438, 9.404], [6.132, 10.405, 5.807], [3.072, 6.178, 5.565], [7.599, 5.056, 12.44], [4.128, 8.732, 6.035], [7.008, 7.414, 7.585], [8.808, 6.131, 6.06], [6.715, 4.896, 8.349], [2.352, 7.602, 7.631], [1.46, 10.174, 15.889], [8.712, 0.802, 5.409], [0.559, 9.399, 13.417], [2.51, 1.845, 7.72], [8.791, 0.918, 9.991], [7.109, 7.442, 12.218], [9.909, 5.738, 12.719], [8.625, 1.537, 24.518], [3.172, 6.86, 20.516], [8.553, 10.415, 20.269], [0.644, 5.182, 17.333], [3.984, 9.36, 16.721], [8.595, 3.288, 22.563], [5.774, 3.52, 18.231], [4.155, 3.645, 13.985], [0.941, 8.523, 24.591], [4.788, 10.214, 19.156], [3.586, 2.34, 18.748], [1.348, 3.935, 19.656], [4.75, 5.025, 23.047], [8.629, 8.53, 24.527], [8.592, 10.277, 22.571], [1.484, 6.422, 19.61], [5.87, 3.279, 22.751], [3.38, 1.53, 24.529], [8.598, 6.788, 22.562], [9.401, 8.858, 15.642], [0.625, 6.782, 22.762], [2.822, 2.894, 20.516], [1.992, 9.902, 18.63], [9.734, 5.112, 20.941], [3.381, 8.521, 24.518], [7.339, 6.779, 24.144], [4.528, 1.554, 20.927], [10.005, 5.034, 23.049], [5.537, 8.406, 14.706], [4.414, 6.786, 18.89], [7.334, 3.283, 24.144], [3.346, 6.759, 22.569], [8.37, 6.764, 20.423], [3.173, 10.267, 20.459], [10.005, 8.528, 23.06], [3.34, 10.282, 22.573], [3.341, 3.27, 22.564], [3.379, 5.016, 24.524], [10.006, 1.531, 23.056], [0.939, 1.532, 24.586], [0.936, 5.031, 24.581], [7.337, 10.281, 24.152], [5.749, 8.402, 19.059], [2.985, 10.029, 12.324], [0.618, 3.281, 22.765], [2.09, 10.277, 24.161], [6.19, 8.526, 24.575], [0.619, 10.278, 22.778], [8.592, 3.273, 20.515], [5.709, 5.145, 19.346], [6.184, 5.03, 24.573], [1.705, 7.706, 17.227], [8.626, 5.038, 24.514], [1.85, 6.003, 15.953], [5.72, 1.508, 19.117], [7.165, 1.849, 20.476], [5.302, 1.152, 16.952], [2.089, 6.773, 24.154], [0.556, 8.281, 19.305], [4.525, 8.439, 20.914], [4.749, 1.53, 23.053], [7.286, 8.728, 20.332], [6.187, 1.536, 24.576], [1.898, 1.25, 20.763], [3.769, 6.376, 15.247], [4.757, 8.525, 23.051], [8.232, 9.73, 17.021], [5.865, 10.28, 22.767], [9.618, 9.658, 18.59], [2.089, 3.277, 24.152], [5.871, 6.775, 22.753], [4.219, 4.956, 20.779], [5.544, 10.316, 15.798], [6.94, 6.666, 18.929], [0.632, 7.04, 14.779], [7.18, 4.87, 20.642], [9.677, 1.536, 20.883], [2.517, 0.201, 14.209], [9.333, 3.921, 18.738], [1.371, 4.63, 14.261], [0.179, 5.0, 18.951], [2.875, 4.214, 16.218], [2.004, 8.59, 20.726], [7.482, 0.462, 18.532], [5.426, 9.197, 11.114], [4.113, 2.828, 16.984], [6.518, 8.831, 17.224], [2.986, 8.617, 14.273], [7.201, 0.163, 15.524], [9.673, 6.758, 18.912], [4.666, 0.324, 14.504], [4.739, 1.489, 11.665], [2.727, 3.28, 14.566], [2.929, 1.846, 15.538], [4.238, 7.579, 14.139], [4.154, 10.452, 11.269], [2.349, 9.328, 17.032], [9.771, 8.534, 20.899]]}, "structure_after_r2SCAN": {"cell_angstrom": [10.5, 10.5, 30.0], "elements": "Si Si Si O Si O Si O O O O Si Si Si Si O O Si O Si Si O O Si O Si O O Si O O Si O Si O Si Si O Si Si Si O O O O O O O O Si O O O O Si O O O O O O O O O O O O O O O O O O Hf Hf O O O O O O O O O Hf O O O O O O O O Hf O O O Hf O Hf O O Hf O Hf Hf Hf O O O Hf O O Hf Hf O O Hf O O Hf Hf O O O Hf Hf O O Hf Hf O Hf O O O O Hf Hf O O Hf O O V O O O O Sc O O V O O O O Sc O O O O O O V O V V V O", "tags": "10111100011101110101110110100110100001000111000001010100100100000101011121111211211122212221211122121122112222222211222211212111121121211212122111111111111111111111111111", "positions_angstrom": [[3.434, 5.804, 11.35], [4.583, 10.281, 6.334], [5.829, 7.517, 11.336], [0.43, 1.247, 11.284], [9.987, 9.018, 12.22], [8.443, 3.917, 10.239], [7.96, 3.932, 8.72], [3.571, 0.845, 5.576], [2.392, 4.998, 7.838], [0.873, 3.699, 11.813], [5.86, 6.794, 9.909], [8.507, 6.301, 12.16], [2.43, 1.911, 6.093], [1.597, 2.273, 11.728], [4.603, 2.862, 10.767], [3.175, 0.2, 9.869], [4.439, 0.126, 7.937], [0.893, 4.946, 12.815], [9.932, 1.533, 7.592], [7.648, 3.566, 11.601], [9.316, 1.156, 11.457], [4.533, 6.792, 12.196], [4.771, 2.489, 9.115], [10.308, 7.999, 14.463], [6.189, 3.115, 11.194], [3.667, 1.329, 8.739], [3.12, 6.508, 9.945], [2.744, 3.464, 5.665], [8.448, 7.494, 6.891], [9.265, 7.768, 13.087], [1.97, 1.802, 13.275], [3.612, 7.319, 6.621], [2.172, 5.872, 12.362], [7.721, 10.218, 6.152], [0.664, 5.128, 5.972], [2.115, 6.365, 8.67], [6.062, 6.389, 8.36], [8.549, 2.345, 12.229], [2.249, 4.91, 6.213], [8.604, 1.15, 8.446], [9.87, 1.815, 5.989], [4.165, 4.425, 11.139], [10.391, 8.574, 10.718], [8.824, 6.593, 10.555], [9.361, 3.34, 5.651], [0.924, 1.578, 5.524], [7.606, 2.42, 8.261], [9.434, 7.773, 8.169], [8.337, 8.736, 5.85], [9.923, 7.354, 9.666], [4.711, 6.505, 7.499], [2.842, 2.461, 10.74], [7.852, 10.403, 7.765], [9.033, 10.291, 12.284], [9.651, 4.77, 6.395], [9.295, 4.494, 7.967], [0.676, 6.396, 9.372], [6.132, 10.405, 5.807], [3.072, 6.178, 5.565], [7.639, 4.92, 12.478], [4.128, 8.732, 6.035], [7.008, 7.414, 7.585], [8.808, 6.131, 6.06], [6.715, 4.896, 8.349], [2.352, 7.602, 7.631], [1.536, 9.722, 15.977], [8.712, 0.802, 5.409], [0.564, 9.171, 13.49], [2.51, 1.845, 7.72], [8.785, 0.841, 9.984], [7.12, 7.301, 12.22], [9.96, 5.587, 12.674], [8.61, 0.843, 24.646], [3.166, 6.19, 20.639], [8.53, 9.739, 20.378], [0.646, 4.584, 17.405], [3.976, 8.792, 16.8], [8.58, 2.594, 22.691], [5.708, 2.891, 18.364], [4.071, 3.396, 13.856], [0.926, 7.829, 24.719], [4.782, 9.54, 19.262], [3.533, 1.669, 18.863], [1.36, 3.284, 19.735], [4.735, 4.331, 23.175], [8.614, 7.836, 24.655], [8.578, 9.583, 22.699], [1.494, 5.773, 19.7], [5.855, 2.585, 22.879], [3.365, 0.836, 24.658], [8.583, 6.094, 22.69], [9.442, 8.466, 15.697], [0.61, 6.088, 22.89], [2.795, 2.228, 20.642], [1.98, 9.333, 18.746], [9.747, 4.427, 21.061], [3.366, 7.827, 24.646], [7.324, 6.085, 24.272], [4.511, 0.882, 21.038], [9.99, 4.34, 23.177], [5.524, 7.962, 14.796], [4.417, 6.125, 19.025], [7.319, 2.589, 24.272], [3.331, 6.065, 22.698], [8.39, 6.086, 20.551], [3.172, 9.612, 20.581], [9.99, 7.834, 23.188], [3.325, 9.588, 22.701], [3.326, 2.576, 22.692], [3.364, 4.322, 24.652], [9.991, 0.837, 23.184], [0.924, 0.838, 24.714], [0.921, 4.337, 24.71], [7.322, 9.587, 24.28], [5.765, 7.73, 19.189], [2.938, 9.901, 12.303], [0.603, 2.587, 22.893], [2.075, 9.583, 24.289], [6.175, 7.832, 24.703], [0.604, 9.584, 22.906], [8.592, 2.598, 20.64], [5.704, 4.481, 19.502], [6.17, 4.336, 24.701], [1.636, 7.202, 17.324], [8.611, 4.344, 24.642], [1.781, 5.56, 16.018], [5.674, 0.86, 19.208], [7.141, 1.212, 20.557], [5.212, 0.594, 17.064], [2.074, 6.079, 24.282], [0.561, 7.624, 19.403], [4.524, 7.762, 21.044], [4.734, 0.836, 23.181], [7.282, 8.062, 20.481], [6.172, 0.842, 24.704], [1.891, 0.586, 20.916], [3.626, 6.062, 15.285], [4.742, 7.831, 23.179], [8.192, 9.119, 17.133], [5.85, 9.586, 22.895], [9.586, 8.982, 18.717], [2.074, 2.583, 24.28], [5.856, 6.081, 22.881], [4.206, 4.282, 20.916], [5.485, 9.794, 15.864], [6.944, 5.995, 19.096], [0.706, 6.738, 14.782], [7.181, 4.182, 20.78], [9.65, 0.849, 21.005], [2.511, -0.124, 14.252], [9.336, 3.26, 18.843], [1.349, 4.31, 14.298], [0.179, 4.343, 19.024], [2.938, 3.809, 16.258], [2.008, 7.931, 20.814], [7.445, -0.194, 18.644], [5.387, 9.056, 11.155], [4.024, 2.28, 17.112], [6.566, 8.12, 17.361], [3.034, 8.327, 14.169], [7.154, -0.393, 15.677], [9.675, 6.081, 19.024], [4.684, -0.109, 14.569], [4.757, 1.322, 11.646], [2.74, 2.971, 14.598], [2.989, 1.474, 15.518], [4.211, 7.207, 14.16], [4.116, 10.312, 11.251], [2.342, 8.821, 17.136], [9.775, 7.832, 21.018]]}, "run_times": ["melt and quench of 2 cells with the learned potential PET-MAD, 64 runs (170 atoms): 3,135 to 6,532 s each on 4 vCPUs (AMD EPYC).", "r²SCAN relaxation, 127 runs (170 atoms): 95 to 1,466 s each on 16 vCPUs (AMD EPYC, Intel Xeon).", "HSE06 single point, 4 runs (170 atoms): 606 to 835 s each on 16 vCPUs (AMD EPYC)."]}